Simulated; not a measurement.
{"formula": "ZrNi", "space_group": "Cmcm", "property": "sound speeds, the Debye temperature, and rough estimates of the thermal conductivity", "method": {"name": "Christoffel's equation for sound, starting from the crystal as relaxed in BEEF-vdW", "program": "VASP 6.6.1", "run_in": "BEEF-vdW", "by_quantity": ["Debye temperature, longitudinal speed of sound, transverse speed of sound: BEEF-vdW, from the elastic constants"], "in_general": "The elastic constants, from strained cells in the ground state's own method, give the speeds and the Debye temperature. Cahill's model gives the conductivity of a glass, and Slack's formula a rough one for the crystal, with no scattering calculated and the anharmonicity guessed from Poisson's ratio. In our test on 51 measured crystals, with r²SCAN's elastic constants, Slack's was typically off by a factor of 2.6, either way. The ground state's own program gives the stresses. Our own scripts fit the elastic constants to them, and apply the published formulas."}, "values": {"longitudinal_sound_speed_of_a_polycrystal_in_km/s": 5.01, "shear_sound_speed_of_a_polycrystal_in_km/s": 2.2, "Debye_mean_of_the_sound_speeds_in_km/s": 2.44, "highest_sound_speed_in_any_direction_in_km/s": 5.61, "lowest_sound_speed_in_any_direction_in_km/s": 1.08, "acoustic_impedance_of_a_polycrystal_in_MRayl": 36.7, "Debye_temperature_from_the_elastic_constants_in_K": 282, "least_lattice_thermal_conductivity_at_300_K_by_Cahill's_model_in_W/(m_K)": 0.72, "lattice_thermal_conductivity_at_300_K_by_Slack's_formula_in_W/(m_K)": null}, "structure": {"cell": {"a": 3.303, "b": 10.016, "c": 4.102}, "sites": [["Zr", "4c", 0, 0.1395, 0.25], ["Ni", "4c", 0, 0.4164, 0.25]], "relaxed_in": "BEEF-vdW", "starting_structure": "a measured one from the Crystallography Open Database"}, "notes_on_the_results": {"notes": ["Sound, from the elastic constants by VASP's BEEF-vdW: in a polycrystal 5.01 km/s lengthwise and 2.20 in shear, from a bulk modulus of 136 GPa, a shear modulus of 35.6 GPa and a density of 7.34 g/cm³. Its acoustic impedance is 36.7 MRayl.", "The three waves' speeds in km/s are 4.90, 3.00 and 1.08 along a; 5.20, 3.23 and 1.08 along b; 5.12, 3.23 and 3.00 along c. Over all directions they range from 1.08 to 5.61.", "Debye temperature: 282 K, from a mean speed of 2.44 km/s, which is over the single crystal's directions and weights the slowest waves most.", "Cahill's model gives 0.72 W/(m K) at 300 K for the conductivity that its lattice would have as a glass, which is roughly the least that it could have.", "In BEEF-vdW it is a metal, whose electrons carry and scatter heat, so Slack's estimate is left out."]}, "run_times": {"this_calculation": ["The learned potential PET-OMat, finite-difference Hessian to precondition DFT's relaxation, 6 runs (4 atoms): 9 to 10 s each on 4 vCPUs (Intel Xeon), summing to 56 s.", "VASP, BEEF-vdW relaxation in a fixed cell for the elastic constants, 6 runs (4 atoms, 8,712 k-points): from 40 min (2 steps) to 92 min (3 steps) on 16 vCPUs, summing to 7.0 h.", "Together these used 112 vCPU-hours."]}}